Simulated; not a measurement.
{"formula": "C30H40N2O2S4", "space_group": "P-1", "property": "effective masses", "method": {"name": "r²SCAN+rVV10 without spin–orbit coupling or phonons, as the bare bands' conductivity masses, averaged over each edge's carriers at 300 K", "program": "The DFT code and BoltzTraP2 26.3.1"}, "notes": ["A carrier's mass is the harmonic mean over directions.", "The distance to the next band is the least at one k-point, among the states within 0.1 eV of the edge.", "Values are capped at 50 mₑ. A heavier mass is only rough, and the interpolation's noise can make it far too light.", "Coordinates of k are in the reciprocal axes of the conventional cell."], "caution": "Some of these results are doubtful; see the notes after them.", "values": {"electron_mass_mₑ": 2.1, "electron_masses_by_direction_mₑ": {"along b": 0.75, "at 15° from the normal to the bc plane": 12, "at 4° from the normal to the ab plane": "over 50"}, "electron_density_of_states_mass_mₑ": 3.9, "effective_density_of_conduction_states_at_300_K_per_cm3": 1.9e+20, "conduction_bottom_at": "zone-boundary point k = (0.5, −0.5, 0)", "distance_to_the_next_conduction_band_eV": 1.24, "hole_mass_mₑ": 6.9, "hole_masses_by_direction_mₑ": {"at 2° from b": 2.5, "at 19° from the normal to the bc plane": 40, "at 2° from the normal to the ab plane": "over 50"}, "hole_density_of_states_mass_mₑ": 8.7, "effective_density_of_valence_states_at_300_K_per_cm3": 6.5e+20, "valence_top_at": "near k = (−0.28, 0.55, 0.54)", "distance_to_the_next_valence_band_eV": 0.89}, "structure": {"cell": {"a": 8.407, "b": 9.061, "c": 10.213, "alpha": 87.89, "beta": 108.64, "gamma": 108.88}, "sites": [["C", "2i", 0.0232, 0.1842, 0.0694], ["C", "2i", 0.067, 0.0737, 0.0079], ["C", "2i", 0.125, 0.3447, 0.1052], ["C", "2i", 0.1265, 0.8015, 0.3148], ["C", "2i", 0.1509, 0.9627, 0.3717], ["C", "2i", 0.1984, 0.0555, 0.9548], ["C", "2i", 0.2494, 0.8566, 0.7189], ["C", "2i", 0.2528, 0.8313, 0.8679], ["C", "2i", 0.2602, 0.6275, 0.1881], ["C", "2i", 0.2778, 0.422, 0.0714], ["C", "2i", 0.2798, 0.5972, 0.6615], ["C", "2i", 0.2833, 0.341, 0.5743], ["C", "2i", 0.3529, 0.5803, 0.1168], ["C", "2i", 0.3621, 0.7753, 0.6784], ["C", "2i", 0.3669, 0.5183, 0.5893], ["H", "2i", 0.0059, 0.7593, 0.225], ["H", "2i", 0.0363, 0.9579, 0.4023], ["H", "2i", 0.1197, 0.7165, 0.3935], ["H", "2i", 0.1119, 0.812, 0.6487], ["H", "2i", 0.1375, 0.5651, 0.6015], ["H", "2i", 0.1424, 0.3066, 0.5119], ["H", "2i", 0.1617, 0.0476, 0.2937], ["H", "2i", 0.2192, 0.708, 0.8876], ["H", "2i", 0.2701, 0.0043, 0.4624], ["H", "2i", 0.2861, 0.5496, 0.7627], ["H", "2i", 0.298, 0.9825, 0.7089], ["H", "2i", 0.2921, 0.293, 0.6753], ["H", "2i", 0.3301, 0.3608, 0.015], ["H", "2i", 0.3481, 0.2857, 0.5235], ["H", "2i", 0.3565, 0.563, 0.4868], ["H", "2i", 0.3875, 0.8886, 0.938], ["H", "2i", 0.3819, 0.8174, 0.5809], ["H", "2i", 0.4696, 0.6604, 0.0986], ["H", "2i", 0.4952, 0.8089, 0.7562], ["H", "2i", 0.5093, 0.5516, 0.647], ["O", "2i", 0.3383, 0.1461, 0.9441], ["N", "2i", 0.1359, 0.8948, 0.9086], ["S", "2i", 0.0797, 0.4744, 0.1982], ["S", "2i", 0.3158, 0.8146, 0.2598]], "relaxed_in": "r²SCAN+rVV10", "starting_structure": "a measured one from the Crystallography Open Database"}, "ground_state": {"method": "r²SCAN+rVV10", "program": "dft", "energy_above_hull_meV_per_atom": 129, "magnetic_order": "none"}, "notes_on_the_results": {"notes": ["Electrons, whose edge lies at the zone-boundary point k = (0.5, −0.5, 0): 0.75 mₑ along b, 12.1 at 15° from the normal to the bc plane and 94 at 4° from the normal to the ab plane, with a harmonic mean of 2.09. Their density-of-states mass, with all bands and valleys, is 3.91 mₑ. At the edge's own wavevector, the next band lies 1.36 eV higher. Among the states within 0.1 eV of the edge, that vertical distance falls to about 1.24 eV.", "The valence band comes within 0.02 eV of its top at the zone-boundary point k = (0.5, −0.5, 0) too.", "Holes, whose edge lies at a point near k = (−0.28, 0.55, 0.54): 2.51 mₑ at 2° from b, 40.5 at 19° from the normal to the bc plane and 110 at 2° from the normal to the ab plane, with a harmonic mean of 6.95. Their band comes within 0.02 eV of that edge at the zone-boundary point k = (0.5, −0.5, 0), where the gap counts as direct. Their density-of-states mass, with all bands and valleys, is 8.75 mₑ. At the edge's own wavevector, the next band lies 0.93 eV lower. Among the states within 0.1 eV of the edge, that vertical distance falls to about 0.89 eV.", "The remaining notes are on the crystal's structure and ground state.", "Its volume ends 7% smaller than in the measured structure from which it began. The calculation leaves out thermal and zero-point expansion.", "In our tests on crystals of molecules, so narrow a gap in r²SCAN+rVV10 was typically 25 to 40% narrower than HSE06's, which may itself be too narrow."], "on_the_method": {"known_error": "We have no test on crystals of molecules or on bands as narrow as its holes', whose masses depend strongly on the functional, and whose real carriers often hop as small polarons."}}, "run_times": {"this_property": ["r²SCAN+rVV10 single point with band energies, 6 runs (78 atoms, 18 k-points): from 13 s (bands at 1 k-point) to 2.0 min (bands at 263 k-points) on 16 vCPUs, summing to 5.0 min.", "BoltzTraP2, band interpolation and Boltzmann transport (78 atoms, 2 bands, 557 irreducible k-points): 3 s on 4 vCPUs (AMD EPYC).", "Together these used 80 vCPU-minutes."]}}